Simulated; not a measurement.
{"formula": "K4Nb2Si8O23", "space_group": "P-1", "property": "relaxed structure and formation energy", "method": {"name": "r²SCAN", "program": "dft", "known_error": "On oxides and halides in our tests, it missed measured formation enthalpies by 0.07 eV per atom and volumes by 1% on average. Its competing phases and elements may have used one too. Put on one zero, their energies agreed within 0.13 meV per atom in nine of ten, but about one magnetic run in fifty ended in another state."}, "notes": ["The hull is built from a list of measured and predicted phases of these elements, in the same method. Most of those were relaxed by a learned potential and then loosely by DFT, which in a few left the potential's cell as it was.", "In our tests the cohesive energies of 22 transition metals missed by 0.4 eV per atom on average, and a compound carries its elements' errors in proportion.", "A label such as K1 counts that element's sites, in the structure's order.", "The formation energy is relative to bcc K, bcc Nb, diamond Si and O₂ molecules.", "Our list of phases has no other structure of this formula, so none was compared.", "In a wide-gap oxide of Ti, V, Nb, Ta, Mo or W, the gap in r²SCAN is typically 0 to 15% below the measured edge of absorption, by our tests."], "values": {"formation_energy_eV_per_atom": -2.908, "energy_above_hull_meV_per_atom": 0, "cohesive_energy_eV_per_atom": 6.12, "band_gap_eV": 4.52, "gap_is_direct": true, "least_direct_gap_eV": 4.52, "density_g_per_cm3": 2.9, "volume_Å3_per_atom": 14.48, "magnetic_order": "none", "dimensions_of_bonding": 3, "is_polar": false, "nearest_neighbours_Å": {"Si–O": 1.58, "Nb–O": 1.77, "K–O": 2.72}, "neighbours": {"K1": "10 O at 2.72 to 3.58 Å and 2 Si at 3.50 and 3.52 Å [3 more O at 3.86 to 3.95 Å]", "K2": "11 O at 2.73 to 3.52 Å [2 more O at 3.71 to 3.72 Å]", "Nb": "6 O (1 at 1.77 and 5 at 2.00 to 2.22 Å) [NbO₆ octahedron, uneven bonds, angles 80 to 100°]", "Si1, Si2, Si3 and Si4": "4 O at 1.58 to 1.65 Å [SiO₄ tetrahedron, angles 103 to 115°]", "O1": "2 Si at 1.61 Å (180° apart) and 2 K at 3.52 Å", "O2": "1 Si at 1.58 Å, 1 Nb at 2.22 Å (Si–O–Nb 135°) and 2 K at 2.73 and 2.84 Å", "O3": "1 Si at 1.61 Å, 1 Nb at 2.00 Å (Si–O–Nb 145°) and 2 K at 3.02 and 3.54 Å", "O4 and O9": "2 Si at 1.63 to 1.64 Å (142 to 152° apart) and 2 K at 3.02 to 3.37 Å", "O5": "2 Si at 1.62 and 1.64 Å (136° apart) and 2 K at 3.41 and 3.44 Å", "O6 and O7": "1 Si at 1.58 to 1.60 Å, 1 Nb at 2.01 Å (Si–O–Nb 149 to 153°) and 1 K at 2.90 to 2.91 Å", "O8": "2 Si at 1.62 and 1.64 Å (132° apart)", "O10": "1 Nb at 1.77 Å and 3 K (1 at 2.72, 1 at 2.74 and 1 at 2.85 Å)", "O11": "2 Si at 1.64 and 1.65 Å (125° apart) and 1 K at 2.81 Å", "O12": "1 Si at 1.59 Å, 1 Nb at 2.02 Å (Si–O–Nb 140°) and 2 K at 3.44 and 3.48 Å"}, "shortest_distances_of_other_pairs_Å": {"Si–Si": 2.92, "Nb–Si": 3.4, "K–Nb": 3.66, "K–K": 3.79}, "lowest_mixture_of_other_formulas": [{"formula": "KNbSi2O7", "space_group": "P4bm", "share_of_atoms": 0.595, "formation_energy_eV_per_atom": -2.938, "structure_is_from": "the Materials Project"}, {"formula": "K2Si4O9", "space_group": "P6_3/m", "share_of_atoms": 0.405, "formation_energy_eV_per_atom": -2.862, "structure_is_from": "the Materials Project"}], "energy_above_that_mixture_meV_per_atom": 0}, "structure": {"cell": {"a": 6.751, "b": 7.84, "c": 10.969, "alpha": 76.22, "beta": 89.83, "gamma": 72.34}, "sites": [["K", "2i", 0.2768, 0.2503, 0.4737], ["K", "2i", 0.3285, 0.1802, 0.1433], ["Nb", "2i", 0.2145, 0.7838, 0.6989], ["Si", "2i", 0.0188, 0.4077, 0.7822], ["Si", "2i", 0.1782, 0.8045, 0.0134], ["Si", "2i", 0.1746, 0.7968, 0.3801], ["Si", "2i", 0.4773, 0.3234, 0.7705], ["O", "1a", 0, 0, 0], ["O", "2i", 0.0042, 0.3792, 0.2521], ["O", "2i", 0.0497, 0.0079, 0.3114], ["O", "2i", 0.0964, 0.648, 0.3263], ["O", "2i", 0.0808, 0.6442, 0.0831], ["O", "2i", 0.1515, 0.7511, 0.5284], ["O", "2i", 0.2588, 0.7777, 0.8813], ["O", "2i", 0.2611, 0.2752, 0.795], ["O", "2i", 0.372, 0.8019, 0.1032], ["O", "2i", 0.3861, 0.9114, 0.643], ["O", "2i", 0.4205, 0.7583, 0.3475], ["O", "2i", 0.4451, 0.5392, 0.7419]], "relaxed_in": "r²SCAN", "before_relaxation": {"source": "a calculated one from the Materials Project", "space_group": "P-1", "cell": {"a": 6.883, "b": 7.963, "c": 11.163, "alpha": 75.92, "beta": 89.2, "gamma": 72.08}, "sites": [["K", "2i", 0.2775, 0.2563, 0.481], ["K", "2i", 0.3326, 0.2013, 0.1479], ["Nb", "2i", 0.2151, 0.773, 0.6898], ["Si", "2i", 0.0302, 0.3943, 0.7878], ["Si", "2i", 0.1692, 0.804, 0.0047], ["Si", "2i", 0.1731, 0.8039, 0.376], ["Si", "2i", 0.4861, 0.3181, 0.7852], ["O", "1a", 0, 0, 0], ["O", "2i", 0.0023, 0.3924, 0.2605], ["O", "2i", 0.0508, 0.0206, 0.3383], ["O", "2i", 0.0689, 0.6849, 0.3108], ["O", "2i", 0.0744, 0.6445, 0.0779], ["O", "2i", 0.1817, 0.7179, 0.5235], ["O", "2i", 0.2303, 0.7831, 0.8694], ["O", "2i", 0.2731, 0.2686, 0.8103], ["O", "2i", 0.3748, 0.7914, 0.0842], ["O", "2i", 0.3858, 0.9036, 0.6366], ["O", "2i", 0.4058, 0.7776, 0.3249], ["O", "2i", 0.4523, 0.5337, 0.746]]}}, "notes_on_the_results": {"notes": ["DFT reaches this structure both by itself and after a learned potential has taken the relaxation's first steps. No distortion of lower symmetry was looked for, except any that an order of spins or orbitals brings, so the crystal may be unstable against one.", "Through its 6 O, Nb shares corners with 5 Si. Through their 4 O, Si1, Si2 and Si4 each share corners with 1 Nb and 3 Si (Si–O–Si 125 to 180°). Through its 4 O, Si3 shares corners with 2 Nb and 2 Si (Si–O–Si 125 to 152°). That count leaves out K.", "The relaxed crystal is itself among the listed phases, one from the Materials Project, and the Materials Project or the COD lists a sample in its space group.", "No moments survive from a start with parallel spins.", "The band gap is direct, at the zone-boundary point k = (0, 0.5, 0). Here k is in the reciprocal axes of the conventional cell."]}, "run_times": {"relaxation_and_ground_state": ["The learned potential PET-MAD, first guess at the structure, which DFT may not use (37 atoms): 19 s on 4 vCPUs (Intel Xeon).", "r²SCAN single point, 3 runs (37 atoms): from 13 s (18 k-points, spin-polarised) to 28 s (90 k-points) on 16 vCPUs (AMD EPYC), summing to 57 s.", "r²SCAN relaxation, 2 runs (37 atoms): 17 s (24 k-points, 6 steps) and 17 s (18 k-points, 9 steps) on 16 vCPUs (AMD EPYC).", "r²SCAN single point with band energies, 3 runs (37 atoms, 24 k-points): from 18 s (bands at 15 k-points) to 32 s (bands at 88 k-points) on 16 vCPUs (AMD EPYC), summing to 74 s.", "Together these used 45 vCPU-minutes."]}}